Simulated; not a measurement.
{"formula": "Zr3Co2", "space_group": "Immm", "property": "electric field gradients and quadrupole couplings", "method": {"name": "r²SCAN", "program": "dft", "known_error": "In our tests on 74 crystals, none a known magnet or with a U, 83 quadrupole couplings lay typically 10% from the measured ones, but small ones can be far off, and in four salts with nearly degenerate d orbitals Fe's Mössbauer splittings were mostly 1.6 to 3 times too large."}, "notes": ["The gradients are for atoms at rest. Vzz is the tensor's principal value of largest size. A coupling is the size of eQVzz/h, for the isotope's tabulated quadrupole moment Q (Stone, IAEA, INDC(NDS)-0833, 2021). A site's number counts its element's sites in the structure's order.", "The gradients are those of the magnetic state, whose order, uneven filling of the orbitals or slight distortion can give a site a gradient or an asymmetry that the structure's symmetry forbids. Where it makes a site's atoms differ, the largest is given. An NQR line leaves out the hyperfine field of that order, which would split it.", "The remaining notes are on the crystal's structure and ground state.", "r²SCAN puts the magnetic metals Cr, Fe and Co too low in energy beside many of their compounds, so one that has been made can seem unstable, most of all where that element is among its competing phases."], "caution": "Some of these results are doubtful; see the notes after them.", "structure": {"cell": {"a": 3.89, "b": 5.474, "c": 8.229}, "sites": [["Zr", "2a", 0, 0, 0], ["Zr", "4j", 0.5, 0, 0.3015], ["Co", "4h", 0, 0.2221, 0.5]], "relaxed_in": "r²SCAN", "starting_structure": "a calculated one from the Alexandria database"}, "values": {"sites": {"Zr1": {"Vzz_1e21_V_per_m2": 7.47, "asymmetry": 0.4, "isotope": "91Zr", "quadrupole_coupling_size_MHz": 31.8, "highest_NQR_line_MHz": 9.26}, "Zr2": {"Vzz_1e21_V_per_m2": -0.6, "asymmetry": 0.2, "isotope": "91Zr", "quadrupole_coupling_size_MHz": 2.56, "highest_NQR_line_MHz": 0.763}, "Co": {"Vzz_1e21_V_per_m2": -2.16, "asymmetry": 0.26, "Vzz_axis": "along c", "isotope": "59Co", "quadrupole_coupling_size_MHz": 22.0, "highest_NQR_line_MHz": 4.67}}}, "ground_state": {"method": "r²SCAN", "program": "dft", "energy_above_hull_meV_per_atom": 141, "magnetic_order": "antiferromagnetic", "kind_of_order_is_decided_in_this_method": false}, "notes_on_the_results": {"notes": ["By Löwdin's projections, Co's d orbitals hold 7.92 electrons, and dxy + dx²−y² − (dxz + dyz)/2 − dz² is 0.00, with z along the axis of Vzz. These counts move charge from anions to cations, so they compare only between sites with like neighbours, and to about 0.03 electron. A positive imbalance makes Vzz more positive, but uneven p orbitals, which aren't counted, often outweigh it.", "At Zr1 and Zr2, a coarser mesh of k-points may change the gradient by up to a quarter, or by 0.04 × 10²¹ V/m² where it is small.", "The remaining notes are on the crystal's structure and ground state.", "The magnetic order is undecided, since the lowest states are too close to rank with confidence. DFT often gives a metal weak moments that the real one lacks, so this one's may not be real."]}, "run_times": {"this_property": ["r²SCAN single point with electric field gradients, 2 runs (10 atoms, spin-polarised): 58 s (1,080 k-points) and 2.4 min (2,310 k-points) on 16 vCPUs (Intel Xeon).", "r²SCAN single point (10 atoms, 540 k-points, spin-polarised): 18 s on 16 vCPUs (AMD EPYC).", "Together these used 59 vCPU-minutes."]}}